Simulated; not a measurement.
{"formula": "Pd4CuAu", "space_group": "P4/mmm", "property": "relaxed structure and formation energy", "method": {"name": "r²SCAN", "program": "dft", "known_error": "On alloys and other crystals with few anions or none in our tests, it missed measured formation enthalpies by 0.05 eV per atom and volumes by 1.5% on average. Its competing phases and elements may have used any of our builds. Put on one zero, their energies agreed within 0.13 meV per atom in nine of ten, but about one magnetic run in fifty ended in another state."}, "notes": ["A learned potential took the relaxation's first steps, and DFT finished it. No distortion of lower symmetry was looked for, except any that an order of spins or orbitals brings, so the crystal may be unstable against one.", "The values with spin–orbit coupling rest on a further run, with no atom moved. All the others leave it out.", "The hull is built from a list of measured and predicted phases of these elements, in the same method. Most of those were relaxed by a learned potential and then loosely by DFT, which in a few left the potential's cell as it was.", "In our tests the cohesive energies of 22 transition metals missed by 0.4 eV per atom on average, and a compound carries its elements' errors in proportion.", "The states at the Fermi level are averaged over about 0.1 eV.", "A label such as Pd1 counts that element's sites, in the structure's order.", "The formation energy is relative to fcc Pd (ferromagnetic in r²SCAN, unlike the real metal; the moments lower that metal by about 10 meV per Pd atom), fcc Cu and fcc Au.", "Our list of phases has no other structure of this formula, so none was compared."], "values": {"formation_energy_eV_per_atom": -0.065, "energy_above_hull_meV_per_atom": 13, "cohesive_energy_eV_per_atom": 4.02, "band_gap_eV": 0.0, "states_at_fermi_level_per_eV_per_atom": 1.06, "unenhanced_sommerfeld_coefficient_mJ_per_K2_per_mol_of_atoms": 2.51, "density_g_per_cm3": 12.84, "volume_Å3_per_atom": 14.79, "magnetic_order": "none", "formation_energy_with_spin_orbit_eV_per_atom": -0.07, "band_gap_with_spin_orbit_eV": 0.0, "states_at_fermi_level_with_spin_orbit_per_eV_per_atom": 1.02, "dimensions_of_bonding": 3, "is_polar": false, "nearest_neighbours_Å": {"Pd–Cu": 2.6, "Au–Au": 2.78, "Pd–Pd": 2.78}, "neighbours": {"Pd1": "8 Pd at 2.78 Å and 4 Au at 2.86 Å [cuboctahedron]", "Pd2": "4 Cu at 2.60 Å and 8 Pd at 2.78 Å [cuboctahedron]", "Cu": "8 Pd at 2.60 Å and 4 Cu at 2.78 Å [cuboctahedron]", "Au": "4 Au at 2.78 Å and 8 Pd at 2.86 Å [cuboctahedron]"}, "lowest_mixture_of_other_formulas": [{"formula": "Pd3Au", "space_group": "Pm-3m", "share_of_atoms": 0.667, "formation_energy_eV_per_atom": -0.055, "structure_is_from": "the Materials Project"}, {"formula": "PdCu", "space_group": "Pm-3m", "share_of_atoms": 0.333, "formation_energy_eV_per_atom": -0.124, "structure_is_from": "the Materials Project"}], "energy_above_that_mixture_meV_per_atom": 13}, "structure": {"cell": {"a": 2.775, "c": 11.525}, "sites": [["Pd", "2g", 0, 0, 0.3198], ["Pd", "2h", 0.5, 0.5, 0.1486], ["Cu", "1a", 0, 0, 0], ["Au", "1d", 0.5, 0.5, 0.5]], "relaxed_in": "r²SCAN", "before_relaxation": {"source": "a calculated one from the Alexandria database", "space_group": "P4/mmm", "cell": {"a": 2.809, "c": 11.646}, "sites": [["Pd", "2g", 0, 0, 0.3201], ["Pd", "2h", 0.5, 0.5, 0.1494], ["Cu", "1a", 0, 0, 0], ["Au", "1d", 0.5, 0.5, 0.5]]}}, "notes_on_the_results": {"notes": ["The relaxed crystal is itself among the listed phases, one from Alexandria.", "No lower state came from starting with parallel or opposed spins."]}, "run_times": {"relaxation_and_ground_state": ["The learned potential PET-MAD, first guess at the structure, which DFT may not use (6 atoms): 16 s on 4 vCPUs (AMD EPYC).", "r²SCAN single point, 12 runs: from 7 s (6 atoms, 507 k-points, light settings) to 30 s (12 atoms, 196 k-points, spin-polarised, light settings) on 4 vCPUs (AMD EPYC), summing to 2.8 min.", "r²SCAN relaxation (6 atoms, 400 k-points, 6 steps): 16 s on 4 vCPUs (AMD EPYC).", "r²SCAN single point with band energies (6 atoms, 484 k-points, bands at 241 k-points): 18 s on 4 vCPUs (AMD EPYC).", "r²SCAN single point with density of states (6 atoms, 363 k-points, 2,904-point k-mesh for the density of states): 15 s on 4 vCPUs (AMD EPYC).", "r²SCAN+SOC single point with density of states (6 atoms, 363 k-points, 2,904-point k-mesh for the density of states): 27 s on 16 vCPUs (AMD EPYC).", "Together these used 23 vCPU-minutes."]}}